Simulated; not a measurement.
{"material": "amorphous Hf₂Si₂O₅N₂", "defect": "Y in place of Hf", "method": "These results are calculated by density functional theory, in the hybrid HSE06 unless a key names another functional. The film is modelled by 6 periodic cells, with no surface, which were chosen from 12 for a low energy, a wide gap and few dangling bonds. First the learned potential PET-MAD-S 1.6 quenched them from the melt at about 70 K/ps, with springs to keep hot anions from pairing. r²SCAN then aged each by keeping whichever of over 100 local disturbances lowered it, and r²SCAN+rVV10 relaxed it to zero stress. Plain r²SCAN then relaxed its atoms once more. Each site is a random Hf atom of a cell. The film only relaxes about the defect, and isn't melted or annealed with it, so an impurity that was there during growth may be bonded otherwise. Our plane-wave PAW DFT code relaxed each charge at fixed volume and spin, first in r²SCAN (500 eV) from distorted starts and from the neighbouring charges' structures, and then in HSE06 (450 eV) from the best of those, at Γ. Spin–orbit coupling and zero-point motion are left out. Charged cells have Kumagai and Oba's correction, and vertical levels that of Gake et al., both in our own code, with the film's dielectric constants from perturbation theory in r²SCAN, at Γ in one to three of its cells.", "known_error": "In our tests, mostly on vacancies, H and main-group guests in oxides and nitrides, a site's thermodynamic level in HSE06 moved by 0.05 eV in VASP at the same structures (root mean square), by 0.2 in a cell four times as large, and by 0.2 with 60% more starts, which moved a mean of six sites by 0.1. Most hardly moved, and a few by 1 eV or more. Those starts moved HSE06's vertical levels by 0.4 eV, and formation energies in both HSE06 and r²SCAN by 0.2, apart from two sites in Si₃N₄. Where we compared them, HSE06's gaps of such cells lay from about 1.5 eV under measured ones (SiO₂ and AlN) to about 1 over (Nb₂O₅), so whether a level near an edge is in a real film's gap isn't settled.", "check_against_measurements": "We found no measured level of an identified defect in an amorphous nitride. In HSE06, eleven vertical levels in amorphous oxides were 0.9 eV from measured absorption, photoemission and detrapping energies (root mean square), which misses our bar of 0.6, though an absorption also has the attraction that these leave out. The error in a change was 1.2 eV, against 2.1 for predicting none. HSE06's thermodynamic levels in two silicate glasses failed against redox potentials in melts: under 80% of pairs were in order, and changes were worse than predicting none. A melt compensates each charge and these cells don't, and the errors follow the defect's charge, by about 1 eV for each unit.", "definitions": "A level is the Fermi level at which two relaxed charges are equal in energy, whatever barrier lies between them. A vertical level keeps the atoms of its first charge, and has no attraction between electron and hole. Each method's edges are its own highest filled and lowest empty levels of the same cell with nothing added. They can be tail states, and they and the film's own traps can lie on the miscoordinated atoms that a fast quench leaves. U is the level at which a charge gains an electron less that at which it loses one. It is given only at sites where every carrier is on or beside the defect, and the spin on the Y changes in both steps with no bond between anions made or broken, so its mean needn't be the difference of the mean levels. A carrier counts as spread if under about half of it lies in a sphere of 15 atoms' volume. So small a cell can't hold a shallow, hydrogen-like state. A state with no unpaired electron is spin-restricted. Each method has its own state of each charge, which is the lowest that it found, except that one with a spread carrier has to be 0.7 eV lower to count, and one with a carrier trapped elsewhere 0.5 eV. Charges that weren't tried can be lower, as the film itself can trap further carriers. A bond is any contact within 0.45 Å of the covalent radii's sum that no third atom bridges at over 80°. Formation energies have the Fermi level at the method's own valence edge, and exchange atoms with hcp Y and hcp Hf. They leave out what the glass itself gained, where undoing the defect shows a gain. If the Y held all the change, its formal valence would be the charge plus 4. An atom's spin or share is that in its Voronoi cell.", "charges_tried": ["0", "−1"], "site": "3 of 6", "place_angstrom": [9.82, 8.28, 0.69], "bonds_of_the_Hf_that_was_there_in_r2scan": "O at 2.00, O at 2.08, O at 2.11, O at 2.12, O at 2.17, N at 2.28 Å", "the_host_cells_atoms_by_number_of_bonds_in_r2scan": {"Hf": {"5": 3, "6": 10, "7": 6, "8": 1}, "N": {"3": 8, "4": 12}, "O": {"2": 19, "3": 29, "4": 2}, "Si": {"4": 20}}, "structure_before_relaxing_made_from_the_r2scan_host": {"lattice_angstrom": [[11.173, -0.176, -0.069], [-0.179, 10.905, -0.076], [-0.07, -0.076, 11.481]], "positions_angstrom": {"Hf1": [6.39, 10.63, 3.7], "Hf2": [3.21, 0.43, 2.74], "Hf3": [1.34, 8.07, 3.59], "Hf4": [1.79, 8.19, 10.33], "Hf5": [5.56, 7.29, 6.98], "Hf6": [5.02, 3.92, 2.46], "Hf7": [0.6, 6.17, 7.95], "Hf8": [10.5, 5.46, 2.31], "Hf9": [8.42, 5.91, 7.16], "Hf10": [3.77, 10.14, 5.66], "Hf11": [1.84, 3.45, 2.27], "Hf12": [9.34, 8.34, 8.86], "Hf13": [0.58, 10.73, 4.97], "Hf14": [7.4, 6.37, 3.82], "Hf15": [4.96, 10.08, 8.61], "Hf16": [9.96, 3.58, 8.81], "Hf17": [3.8, 6.68, 1.12], "Hf18": [6.39, 7.44, 10.22], "Hf19": [0.14, 4.32, 5.33], "N20": [3.0, 10.17, 9.88], "N21": [1.26, 10.11, 2.89], "N22": [10.41, 0.23, 6.31], "N23": [4.33, 10.01, 3.67], "N24": [6.77, 5.69, 5.77], "N25": [5.77, 7.52, 0.62], "N26": [3.21, 7.57, 2.92], "N27": [-0.15, 3.75, 3.24], "N28": [8.05, 8.77, 10.76], "N29": [10.16, 4.67, 6.95], "N30": [0.41, 4.94, 9.56], "N31": [5.6, 9.84, 10.6], "N32": [5.9, 3.23, 7.0], "N33": [0.13, 6.4, 4.53], "N34": [2.65, 0.86, 4.87], "N35": [6.21, 8.26, 3.45], "N36": [6.58, 3.26, 1.05], "N37": [10.32, 7.41, 7.2], "N38": [2.17, 6.42, 11.23], "N39": [5.38, 3.5, 9.83], "O40": [4.33, 7.89, 5.35], "O41": [5.39, 3.59, 4.41], "O42": [4.85, 5.0, 0.46], "O43": [5.8, 5.7, 2.91], "O44": [6.05, 0.85, 8.27], "O45": [3.55, 0.02, 7.58], "O46": [10.53, 1.79, 8.65], "O47": [4.35, 5.33, 6.32], "O48": [3.27, 4.53, 8.61], "O49": [7.12, 5.39, 10.91], "O50": [9.33, 2.32, 4.76], "O51": [8.28, 7.71, 2.04], "O52": [7.72, 0.86, 0.13], "O53": [3.26, 2.95, 6.56], "O54": [5.73, 0.74, 5.55], "O55": [3.17, 4.92, 2.18], "O56": [9.19, 3.77, 10.67], "O57": [1.89, 7.54, 8.53], "O58": [3.61, 2.39, 2.49], "O59": [2.57, 3.73, 10.94], "O60": [8.31, -0.14, 4.65], "O61": [9.6, 10.22, 8.66], "O62": [3.36, 8.66, 0.29], "O63": [2.17, 3.65, 4.31], "O64": [8.97, 2.17, 2.0], "O65": [6.62, 1.28, 2.65], "O66": [8.96, 6.23, 9.4], "O67": [0.69, 4.64, 0.92], "O68": [8.75, 5.17, 3.04], "O69": [10.76, 0.79, 3.36], "O70": [9.62, 6.13, 0.47], "O71": [10.89, 8.16, 10.39], "O72": [1.35, 1.44, 1.63], "O73": [0.79, 2.49, 5.97], "O74": [1.96, 9.22, 5.37], "O75": [1.73, 5.15, 6.59], "O76": [4.94, 7.91, 8.85], "O77": [6.12, 5.7, 8.39], "O78": [7.99, 1.48, 6.75], "O79": [5.44, 9.36, 6.83], "O80": [8.77, 7.02, 5.28], "O81": [7.54, 7.78, 7.85], "O82": [10.33, 10.18, 1.06], "O83": [6.92, 9.84, 1.54], "O84": [10.72, 8.76, 4.64], "O85": [3.07, 1.92, 9.27], "O86": [7.95, 4.03, 8.35], "O87": [1.12, 0.15, 8.35], "O88": [0.06, 7.61, 2.02], "O89": [4.17, 0.23, 1.01], "Si90": [2.61, 0.43, 8.86], "Si91": [5.66, 4.38, 5.75], "Si92": [6.31, 4.06, 8.46], "Si93": [2.3, 2.42, 5.38], "Si94": [6.02, 4.16, 11.29], "Si95": [10.72, 0.36, 7.96], "Si96": [0.38, 0.22, 2.14], "Si97": [9.03, 0.92, 5.64], "Si98": [1.39, 4.95, 10.96], "Si99": [10.34, 7.39, 5.42], "Si100": [8.78, 5.3, 10.76], "Si101": [3.14, 4.48, 7.02], "Si102": [9.96, 2.28, 3.25], "Si103": [7.15, 10.2, -0.09], "Si104": [4.07, 10.05, -0.21], "Si105": [6.72, 8.21, 1.81], "Si106": [4.5, 8.25, 3.76], "Si107": [7.47, 1.9, 1.4], "Si108": [3.61, 3.38, 9.73], "Si109": [6.37, 1.56, 6.84], "Y110": [9.82, 8.28, 0.69]}}, "gap_in_hse06_ev": 4.3, "gap_in_r2scan_ev": 3.34, "levels": [{"charges": "0/−1", "above_valence_edge_in_hse06_ev": 1.11, "below_conduction_edge_in_hse06_ev": 3.19, "above_valence_edge_in_r2scan_ev": 0.54, "notes_on_hse06": ["Here a carrier lies mainly on the film's atoms beyond the defect's first neighbours at charge 0, in a trap that the film has anyway or that the defect made."]}], "states_in_hse06": [{"charge": "0", "unpaired_electrons": 1, "carriers": "some trapped elsewhere in the film", "lowest_of_the_charges_tried_at_fermi_levels": "below 1.11 eV", "formation_energy_in_r2scan_ev": 0.7, "bonds_of_the_added_Y": "O at 2.12, O at 2.23, O at 2.31, O at 2.31, O at 2.33, N at 2.44 Å", "atoms_with_most_spin": [{"atom": "N25", "spin": 0.82, "from_the_added_atom_angstrom": 4.1, "bonds": "Si at 1.75, Hf at 2.23, Hf at 2.30 Å"}], "unpaired_electrons_tried_in_either_method": [1], "starts": {"HSE06": 3, "r²SCAN": 9}, "largest_force_ev_per_angstrom": 0.013, "relaxed_positions_of_atoms_that_moved_over_0.15_angstrom": {"Hf18": [6.58, 7.33, 9.97], "N28": [8.04, 8.81, 10.59], "O51": [8.22, 7.53, 2.12], "O66": [8.79, 6.32, 9.49], "O71": [10.99, 8.17, 10.21], "O82": [10.41, 10.37, 0.91], "O83": [7.07, 9.76, 1.48], "O88": [0.16, 7.45, 2.09]}}, {"charge": "−1", "unpaired_electrons": 0, "lowest_of_the_charges_tried_at_fermi_levels": "above 1.11 eV", "formation_energy_in_r2scan_ev": 1.25, "correction_included_in_hse06_ev": 0.22, "bonds_of_the_added_Y": "O at 2.12, O at 2.24, O at 2.28, O at 2.31, O at 2.34, N at 2.47 Å", "unpaired_electrons_tried_in_either_method": [0], "starts": {"HSE06": 1, "r²SCAN": 7}, "largest_force_ev_per_angstrom": 0.018, "relaxed_positions_of_atoms_that_moved_over_0.15_angstrom": {"Hf18": [6.48, 7.3, 10.16], "N28": [7.95, 8.81, 10.6], "N31": [5.51, 10.04, 10.65], "O51": [8.19, 7.55, 2.09], "O66": [8.82, 6.29, 9.48], "O71": [10.94, 8.16, 10.21], "O82": [10.42, 10.36, 0.93], "O88": [0.14, 7.48, 2.09], "O89": [3.99, 0.25, 1.01]}}]}